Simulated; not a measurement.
{"formula": "LiTa3O8", "space_group": "C2/c", "property": "point defect", "of": {"defect": "O vacancy", "site": ["O", "8f", 0.1461, 0.0491, 0.064]}, "method": {"name": "HSE06 supercell at one k-point, with the atoms held where r²SCAN left them after a search in PBEsol, and corrected for its size", "program": "VASP 6.6.1, with our DFT code for the band gap and the permittivities, and pydefect 0.10.1 for the correction", "known_error": "Seven anion vacancies' levels were 0.5 eV from measured ones on average."}, "notes": ["The remaining notes are on the crystal's structure and ground state.", "In a wide-gap oxide of Ti, V, Nb, Ta, Mo or W, the gap in r²SCAN is typically 0 to 15% below the measured edge of absorption, by our tests."], "caution": "Some of these results are doubtful; see the notes after them.", "values": {"host_band_gap_eV": 4.94, "stable_charges": [2, 1, 0], "further_charges_may_be_stable": true, "transition_levels": [{"charges": "+2/+1", "above_valence_band_eV": 3.96, "below_conduction_band_eV": 0.98}, {"charges": "+1/0", "above_valence_band_eV": 4.0, "below_conduction_band_eV": 0.94}]}, "structure": {"cell": {"a": 9.429, "b": 11.566, "c": 5.045, "beta": 90.94}, "sites": [["Li", "4e", 0, 0.1572, 0.25], ["Ta", "4e", 0, 0.6692, 0.25], ["Ta", "8f", 0.2406, 0.0868, 0.7463], ["O", "8f", 0.1166, 0.3219, 0.0754], ["O", "8f", 0.1167, 0.1969, 0.6048], ["O", "8f", 0.1325, 0.4365, 0.5817], ["O", "8f", 0.1461, 0.0491, 0.064]], "relaxed_in": "r²SCAN", "starting_structure": "a measured one from the Crystallography Open Database"}, "ground_state": {"method": "r²SCAN", "program": "our DFT code", "energy_above_hull_meV_per_atom": 0, "magnetic_order": "none"}, "notes_on_the_results": {"notes": ["Charges from +2 to 0 were calculated, in a supercell of 96 atoms whose images lie 10.1 Å apart. There, at one mean-value k-point, away from Γ, VASP relaxed eight defect structures with PBEsol, and then, with r²SCAN, the best at each charge that the defect held. A relaxation stops, often at its first step in the second functional, once it is predicted to gain under 4 meV more in the first or 8 meV in the second, and that gain is counted. One that runs out of steps may have up to 50 meV left. The size correction (after Kumagai and Oba) uses a static permittivity of 24 to 30 by axis. Of three sites it is on the one that is lowest at a charge of +2, by 0.09 and 0.58 eV in PBEsol. Its other charges were started only there, and on another site its levels may differ. Of the four sites that O has, only three were calculated.", "VASP then ran HSE06 on three of the defect's structures and on the perfect cell, with the atoms held. Those are the states that were stable in r²SCAN or might become so, and the hybrid hasn't tested any other charge. The valence-band top is the perfect cell's highest level, moved by r²SCAN's step from its k-point to the true top, and the gap of 4.9 eV is HSE06's by our DFT code. These values leave out spin–orbit coupling, which narrows the ground state's gap by 0.03 eV.", "As the Fermi level rises through the gap, the defect's charge goes from +2 to +1, then 0. (+2/+1) lies 3.96 eV above the valence-band top and 0.98 eV below the conduction-band bottom. (+1/0) lies 4.00 eV above the valence-band top and 0.94 eV below the conduction-band bottom. No negative state was found to be stable in the gap.", "Counting from the valence-band top, the study from r²SCAN's energies, in the same gap, has (+2/+1) at 3.83 eV; (+1/0) at 3.96 eV.", "At a charge of +2, its 2 nearest Ta (at first 1.90 to 2.02 Å away) move about 0.3 Å outwards, and its nearest Li (at first 2.09 Å away) moves about 0.45 Å outwards. At a charge of +1, with one unpaired electron and 70% of the atoms' spin on two Ta, its 2 nearest Ta (at first 1.90 to 2.02 Å away) move about 0.15 Å outwards, and its nearest Li (at first 2.09 Å away) moves about 0.4 Å outwards. At a charge of 0, its 2 nearest Ta (at first 1.90 to 2.02 Å away) move about 0.05 Å inwards, and its nearest Li (at first 2.09 Å away) moves about 0.35 Å outwards.", "No run was made at a negative charge, since the search stops where PBEsol shows no level of the defect's own for more electrons, so such a state isn't ruled out.", "The charge +1 is stable by only 0.02 eV, which is within this method's error, so it may not be stable at all. In such a compound of Ta, HSE06's gap may be too wide as well as too narrow, and the levels' depths err with it.", "The remaining notes are on the crystal's structure and ground state.", "The crystal's relaxation moved far from the starting structure."]}, "run_times": {"this_property": ["Our DFT code, r²SCAN single point (24 atoms, 36 k-points): 11 s on 4 vCPUs (AMD EPYC).", "Our DFT code, HSE06 single point with band energies (24 atoms, 24 k-points, bands at 3 k-points): 90 s on 16 vCPUs (AMD EPYC).", "Our DFT code, r²SCAN single point with band energies (24 atoms, 90 k-points, bands at 4 k-points): 9 s on 16 vCPUs (AMD EPYC).", "Our DFT code, r²SCAN DFPT Γ-point phonons, permittivity and Born charges with their ground state (24 atoms, 36 k-points, further k-points of its own for the field's response): 46 s on 16 vCPUs (AMD EPYC).", "pydefect, finite-size charge corrections, 10 runs: 2 to 3 s each on 4 vCPUs (AMD EPYC), summing to 29 s.", "Its runs, timed or not, include those on the perfect crystal, and the semilocal search for the defect's structures."]}}